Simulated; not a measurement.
{"formula": "CaLaAg4", "space_group": "Imm2", "property": "optical response and colour of a metal", "method": {"name": "r²SCAN", "program": "dft", "known_error": "In our tests on 21 metals, its reflectance near 633 nm missed the measured one by 4 percentage points in the median, but by 19 to 28 in copper, TiN and AuAl₂, and in an earlier test by 38 in VN."}, "notes": ["The spectrum is that of independent particles, without local fields or spin–orbit coupling. The free electrons' damping isn't calculated, but taken as 0.1 eV. The transitions between bands are smeared by 0.1 eV, and their lifetimes, which would smooth peaks and dips, are left out.", "A reflectance is a flat surface's at normal incidence, and the colour is that of its mirror reflection in daylight. They and ε are means over polarisations. The film is free-standing and has that mean ε, and the sunlight is AM1.5G. The sphere is far smaller than the wavelength, and a value for a range is a mean over photon energy.", "r²SCAN puts the filled d bands of Ag too high, so any transitions from them begin too low, in a true metal by some tenths of an eV. r²SCAN misplaces the f levels of La, so the transitions from or to them are unreliable.", "The lowest plasmon is taken as the first energy at which ε₁ rises through zero with an ε₂ under 2, or under 5 if that zero is sharp. The strongest peak of energy loss can lie far higher. Over 8 eV ε₁ often grazes zero, so the plasmon can be many eV wide, and another zero could have counted. Its energy hasn't been tested against measurement."], "values": {"unscreened_plasma_energy_of_free_electrons_eV": 3.91, "least_unscreened_plasma_energy_over_polarisations_eV": 3.41, "polarisation_of_plasmon_and_onset": "along a", "lowest_plasmon_eV": 9.58, "interband_onset_eV": null, "reflectance_percent": {"450 nm": 49, "550 nm": 61, "633 nm": 65, "650 nm": 66}, "permittivity_at_633_nm": {"ε1": -8.8, "ε2": 11}, "interband_ε2": {"0.5 eV": 84, "0.75 eV": 44, "1 eV": 34, "1.25 eV": 27, "1.5 eV": 19, "2 eV": 10, "3 eV": 6.9, "5 eV": 4.7}, "plasmonic_quality_−ε1/ε2_at_633_nm": 0.82, "colour_CIELAB": {"L*": 82, "a*": -1, "b*": 10, "C*": 10}, "sunlight_absorbed_by_an_opaque_piece_percent": 35, "daylight_through_a_10_nm_film_percent": 40, "width_of_hyperbolic_range_eV": 0.0, "absorption_of_a_small_sphere_in_water_um2_per_um3": {"400 to 700 nm": 31, "700 to 1350 nm": 5.1}, "mean_interband_ε2_from_800_to_2500_nm": 38}, "structure": {"cell": {"a": 4.775, "b": 7.388, "c": 8.086}, "sites": [["Ca", "2a", 0, 0, 0], ["La", "2b", 0, 0.5, 0.088], ["Ag", "4d", 0, 0.198, 0.3779], ["Ag", "4d", 0, 0.3007, 0.7067]], "relaxed_in": "r²SCAN", "starting_structure": "a calculated one from the Open Quantum Materials Database"}, "ground_state": {"method": "r²SCAN", "program": "dft", "energy_above_hull_meV_per_atom": 0, "magnetic_order": "none"}, "notes_on_the_results": {"notes": ["The free electrons' plasma energy is 3.91 eV (4.7 along a, 3.5 along b and 3.4 along c). The plasmon is given for light polarised along a, where the crystal conducts best. That polarisation's ε₁ first rises through zero at 3.86 eV, but with an ε₂ of 3.6 that is too damped to count as a plasmon. With such a loss a zero counts only if its width is under a fifth of its energy, and this one's width is 1.08 eV. The lowest zero that is sharp, or has little loss, is the plasmon at 9.58 eV.", "Up to 8 eV, the mean ε₂ of the transitions between bands has a local peak of 5.8 at 5.4 eV. For light polarised along a, the ε₂ of the transitions between bands is already over 1 at 0.3 eV, the lowest energy that is looked at, so no onset is given. A clear window, in which it stays under 1 just above the plasmon, is looked for only where the plasmon lies under 5 eV.", "At 633 nm, by axis, ε is −11 + 8.8i along a, −5.5 + 12i along b and −10 + 12i along c. Depending on the polarisation, it reflects 71% along a, 57% along b and 67% along c, a contrast of 14 points.", "Between 0.5 and 5 eV, a small sphere of it in water absorbs with its most prominent peak at 3.64 eV, where its cross-section for each volume is 78 μm² per μm³ and ε is −2.6 + 4.0i for the polarisation that absorbs most. The sphere's plasmon needs ε₁ near −3.5 and a small ε₂.", "From 3.86 eV to 4.36 eV, ε₁ is negative for one polarisation and positive for another, and that is the widest of several such stretches. But to count as hyperbolic it has to be larger in size than ε₂ in both, and no such range is 0.05 eV wide. Within that stretch it comes nearest at 3.95 eV, where ε is 0.64 + 3.6i along a, −0.61 + 3.6i along b and 0.09 + 3.9i along c."]}, "run_times": {"this_property": ["r²SCAN single point with independent-particle optics (6 atoms, 500 k-points, 250-point k-mesh for the optics, 108 bands, k·p interpolation between the k-points): 90 s on 4 vCPUs (AMD EPYC)."]}}